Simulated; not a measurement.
{"formula": "CdSbP", "space_group": "C2", "property": "Seebeck coefficient against doping and temperature", "of": {"carriers": "holes"}, "method": {"name": "Boltzmann equation at a constant relaxation time, on r²SCAN's bands with spin–orbit coupling and without rVV10", "program": "The DFT code and BoltzTraP2 26.3.1", "known_error": "In our tests on 18 doped crystals with gaps under 1 eV in r²SCAN, it missed 76 measured coefficients by 24 μV/K in the median, and nine in ten by under 100."}, "notes": ["BoltzTraP2 interpolated the bands from 542 k-points that symmetry leaves distinct, and misses further points near the edges by about 2 meV.", "Each mass is that of one parabolic band with as many holes and the same conductivity or Seebeck coefficient. Those are of the holes alone, and count the undoped crystal's own among them.", "While one sign of carrier conducts, the coefficient depends on how the relaxation time changes with energy, and not on its length. The second set of values has scattering in proportion to the density of states, which in doped crystals missed measurements by more, nearly always falling short, and sometimes had the wrong sign.", "The highest power factor is sought among the dopings of 10¹⁷ to 10²¹ per cm³ that give the coefficient the carriers' own sign, and leave the Fermi level within 0.5 eV of the gap.", "Doping only moves the Fermi level in the static crystal's bands, which is crude at 10²¹ per cm³. Phonon drag and polarons are left out, and whether the crystal can be so doped or so heated isn't calculated."], "caution": "Some of these results are doubtful; see the notes after them.", "structure": {"cell": {"a": 4.75, "b": 11.494, "c": 6.212, "beta": 111.72}, "sites": [["Cd", "2a", 0, 0, 0], ["Cd", "2b", 0, 0.3053, 0.5], ["Sb", "4c", 0.0273, 0.6653, 0.7815], ["P", "4c", 0.1934, 0.358, 0.1681]], "relaxed_in": "r²SCAN+rVV10", "starting_structure": "a calculated one from the Alexandria database"}, "values": {"net_doping_per_cm3": [1e+18, 1e+19, 1e+20, 1e+21], "seebeck_coefficient_microvolt_per_K": {"300 K": [446, 257, 113, 36], "600 K": [482, 374, 196, 70], "900 K": [69, 353, 254, 101]}, "seebeck_coefficient_with_scattering_by_density_of_states_microvolt_per_K": {"300 K": [362, 173, 39, 2], "600 K": [253, 273, 103, 9], "900 K": [-193, 116, 155, 25]}, "seebeck_coefficient_by_axis_microvolt_per_K": {"best conducting": {"300 K": [446, 257, 110, 29], "600 K": [538, 368, 189, 58], "900 K": [234, 403, 243, 86]}, "second": {"300 K": [447, 260, 136, 57], "600 K": [134, 407, 241, 106], "900 K": [-142, 109, 301, 144]}, "third": {"300 K": [437, 253, 177, 87], "600 K": [144, 483, 322, 144], "900 K": [-263, 196, 371, 179]}}, "conductivity_over_relaxation_time_1e18_per_ohm_m_s": {"300 K": [0.15, 1.5, 12, 67], "600 K": [0.13, 1.1, 10, 62], "900 K": [0.57, 1.0, 8.1, 55]}, "conductivity_over_relaxation_time_by_axis_1e18_per_ohm_m_s": {"best conducting": {"300 K": [0.42, 4.1, 34, 160], "600 K": [0.34, 3.1, 27, 150], "900 K": [1.0, 2.5, 21, 130]}, "second": {"300 K": [0.029, 0.28, 2.4, 25], "600 K": [0.043, 0.25, 2.5, 24], "900 K": [0.52, 0.42, 2.4, 23]}, "third": {"300 K": [0.0057, 0.054, 0.43, 12], "600 K": [0.012, 0.067, 0.72, 13], "900 K": [0.18, 0.15, 0.98, 13]}}, "undoped_seebeck_coefficient_microvolt_per_K": {"300 K": 173, "600 K": 59, "900 K": 0}, "undoped_seebeck_coefficient_with_scattering_by_density_of_states_microvolt_per_K": {"300 K": -285, "600 K": -256, "900 K": -220}, "undoped_seebeck_coefficient_by_axis_microvolt_per_K": {"best conducting": {"300 K": 587, "600 K": 258, "900 K": 97}, "second": {"300 K": -449, "600 K": -172, "900 K": -61}, "third": {"300 K": -791, "600 K": -438, "900 K": -298}}, "undoped_conductivity_over_relaxation_time_1e18_per_ohm_m_s": {"300 K": 0.00022, "600 K": 0.065, "900 K": 0.58}, "undoped_conductivity_over_relaxation_time_by_axis_1e18_per_ohm_m_s": {"best conducting": {"300 K": 0.00042, "600 K": 0.12, "900 K": 0.98}, "second": {"300 K": 0.00019, "600 K": 0.059, "900 K": 0.54}, "third": {"300 K": 5.5e-05, "600 K": 0.019, "900 K": 0.21}}, "undoped_carriers_of_each_sign_per_cm3": {"300 K": 820000000000000.0, "600 K": 2.8e+17, "900 K": 2.9e+18}, "fermi_level_below_the_valence_band_top_eV": {"300 K": [-0.07, 0.0, 0.09, 0.28], "600 K": [-0.2, -0.08, 0.05, 0.27], "900 K": [-0.28, -0.19, -0.01, 0.24]}, "conductivity_mass_in_electron_masses": {"300 K": [0.19, 0.19, 0.23, 0.42], "600 K": [0.25, 0.25, 0.28, 0.46], "900 K": [0.32, 0.33, 0.35, 0.52]}, "seebeck_mass_in_electron_masses": {"300 K": [0.69, 0.72, 0.9, 1.2], "600 K": [0.91, 0.92, 1.0, 1.2], "900 K": [1.1, 1.1, 1.1, 1.2]}, "highest_power_factor_over_relaxation_time_1e10_W_per_m_K2_s": {"300 K": 16, "600 K": 43, "900 K": 67}, "doping_at_that_power_factor_per_cm3": {"300 K": 1e+20, "600 K": 2e+20, "900 K": 4e+20}, "seebeck_coefficient_at_that_power_factor_microvolt_per_K": {"300 K": 111, "600 K": 141, "900 K": 159}, "gap_of_these_bands_eV": 0.47}, "ground_state": {"method": "r²SCAN+rVV10", "program": "dft", "energy_above_hull_meV_per_atom": 64, "magnetic_order": "none"}, "notes_on_the_results": {"notes": ["The undoped crystal's own electrons and holes change the coefficient by 10 μV/K or more up to 10¹⁸ per cm³ at 600 K and up to 10¹⁹ at 900 K, and the second set's often at heavier doping and lower temperature too. Those values hang on the gap, and on giving electrons and holes the same relaxation time. r²SCAN usually makes a gap too narrow. HSE06 gives these bands a gap of 0.69 eV.", "The bands have a gap of 0.47 eV, against a gap of 0.48 eV without spin–orbit coupling.", "Within 0.3 eV of their top, the valence bands have maxima at the zone-boundary point k = (0, 0, 0.5) (one valley), at the zone-boundary point k = (0, 1, 0.5) (one valley, in one spin–orbit branch, 0.09 eV lower), at a point near k = (0.31, 0, −0.33) (2 valleys, in one spin–orbit branch, 0.13 eV lower) and at a point near k = (0.32, 0.01, −0.36) (2 valleys, in one spin–orbit branch, 0.17 eV lower). Here k is in the reciprocal axes of the conventional cell. Valleys with a barrier of under 15 meV between them count as one. Where the coupling parts the spins, a valley that is named for a point may lie beside it.", "The undoped values hang on the gap, and the coefficient above all on the assumption that electrons and holes have the same relaxation time. At 300 and 600 K the two sets disagree even in its sign, so the bands alone don't settle it. At 300 K they hold only for a perfect crystal, since a real one's defects can outnumber so few carriers.", "The values without an axis are for grains of all orientations side by side. In so low a symmetry the axes are the conductivity's principal ones, which are found anew at each doping and temperature. It can conduct under 5% as well along the third as it does at best, so the coefficient there is of little use, and a few carriers of the other sign can set it.", "The remaining notes are on the crystal's structure and ground state.", "In r²SCAN+rVV10, a gap as narrow as this crystal's is often half the real one, or less."]}, "run_times": {"this_property": ["r²SCAN single point, 2 runs (6 atoms): 9 s (60 k-points) and 45 s (240 k-points) on 4 vCPUs.", "r²SCAN single point with band energies, 4 runs (6 atoms, 160 k-points): from 8 s (bands at 20 k-points) to 34 s (bands at 244 k-points) on 4 vCPUs (Intel Xeon), summing to 75 s.", "r²SCAN+SOC single point with band energies, 3 runs (6 atoms, 144 k-points): from 17 s (bands at 77 k-points) to 38 s (bands at 247 k-points) on 16 vCPUs (AMD EPYC), summing to 92 s.", "BoltzTraP2, band interpolation and Boltzmann transport (6 atoms, 12 bands, 542 irreducible k-points): 7 s on 4 vCPUs (AMD EPYC).", "BoltzTraP2, band interpolation and search for valleys (6 atoms, 12 bands, 542 irreducible k-points): 4 s on 4 vCPUs (AMD EPYC).", "Together these used 34 vCPU-minutes."]}}